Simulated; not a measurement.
{"formula": "CaMn2SnO6", "space_group": "R3", "property": "shifts of the vibrations at Γ with pressure", "method": {"name": "harmonic modes at Γ, from force constants by displacements in r²SCAN+U, in cells with 2% less and more volume, with the shape and atoms relaxed, in the same magnetic order", "program": "The DFT code, with our own scripts for the modes and their slopes", "known_error": "We haven't tested a magnet's slopes against measurement, but in 14 insulators without moments, half of 62 measured slopes, all under 10 cm⁻¹ per GPa, were met within 0.4."}, "notes": ["A Grüneisen parameter is −d ln ν/d ln V, and a slope is that times the frequency over the bulk modulus, both at zero pressure and 0 K.", "Polar modes are taken at their transverse frequencies.", "In our tests, two codes' Grüneisen parameters differed by up to 0.15 for lines above 170 cm⁻¹, and mostly by up to 0.4 for those from 90 to 150, and none under 90 was compared.", "The values leave out spin–orbit coupling.", "The remaining notes are on the crystal's structure and ground state.", "In our tests on oxides, the gap in r²SCAN with a U missed measured ones by 0.5 eV on average, and was about as often too wide as too narrow.", "r²SCAN+U can choose the wrong magnetic order, or give one to a crystal that really has none."], "structure": {"cell": {"a": 5.279, "c": 14.462}, "sites": [["Ca", "3a", 0, 0, 0], ["Mn", "3a", 0, 0, 0.213], ["Mn", "3a", 0, 0, 0.7265], ["Sn", "3a", 0, 0, 0.5197], ["O", "9b", 0.0372, 0.365, 0.7952], ["O", "9b", 0.0766, 0.7392, 0.2825]], "relaxed_in": "r²SCAN+U (U = 1.7 eV on Mn)", "starting_structure": "a calculated one from the Alexandria database"}, "values": {"highest_mode_slope_cm-1_per_GPa": 3.0, "highest_mode_gruneisen_parameter": 0.71, "least_gruneisen_parameter_of_modes_from_50_cm-1": 0.5, "modes": [{"frequency_cm-1": 172, "symmetry": "A", "allowed_in": "Raman and infrared", "gruneisen_parameter": 2.04, "slope_cm-1_per_GPa": 2.5, "kinetic_energy_and_motion": "Mn 48%, Sn 19%, O 17%"}, {"frequency_cm-1": 203, "symmetry": "E", "allowed_in": "Raman and infrared", "gruneisen_parameter": 2.05, "slope_cm-1_per_GPa": 2.9, "kinetic_energy_and_motion": "Mn 62%, Sn 28%"}, {"frequency_cm-1": 214, "symmetry": "A", "allowed_in": "Raman and infrared", "gruneisen_parameter": 0.85, "slope_cm-1_per_GPa": 1.3, "kinetic_energy_and_motion": "Ca 63%, O 33%"}, {"frequency_cm-1": 222, "symmetry": "A", "allowed_in": "Raman and infrared", "gruneisen_parameter": 1.77, "slope_cm-1_per_GPa": 2.8, "kinetic_energy_and_motion": "Mn 58%, Sn 39%"}, {"frequency_cm-1": 234, "symmetry": "E", "allowed_in": "Raman and infrared", "gruneisen_parameter": 0.74, "slope_cm-1_per_GPa": 1.2, "kinetic_energy_and_motion": "O 44%, Ca 43%"}, {"frequency_cm-1": 259, "symmetry": "E", "allowed_in": "Raman and infrared", "gruneisen_parameter": 1.43, "slope_cm-1_per_GPa": 2.6, "kinetic_energy_and_motion": "O 51%, Ca 29%"}, {"frequency_cm-1": 315, "symmetry": "E", "allowed_in": "Raman and infrared", "gruneisen_parameter": 0.96, "slope_cm-1_per_GPa": 2.1, "kinetic_energy_and_motion": "O 57%, Mn 19%, Sn 17%"}, {"frequency_cm-1": 343, "symmetry": "E", "allowed_in": "Raman and infrared", "gruneisen_parameter": 0.5, "slope_cm-1_per_GPa": 1.2, "kinetic_energy_and_motion": "O 57%, Mn 36%"}, {"frequency_cm-1": 344, "symmetry": "A", "allowed_in": "Raman and infrared", "gruneisen_parameter": 0.94, "slope_cm-1_per_GPa": 2.3, "kinetic_energy_and_motion": "O 93%"}, {"frequency_cm-1": 367, "symmetry": "A", "allowed_in": "Raman and infrared", "gruneisen_parameter": 0.84, "slope_cm-1_per_GPa": 2.2, "kinetic_energy_and_motion": "O 68%, Mn 27%"}, {"frequency_cm-1": 424, "symmetry": "E", "allowed_in": "Raman and infrared", "gruneisen_parameter": 1.07, "slope_cm-1_per_GPa": 3.2, "kinetic_energy_and_motion": "O 95%; stretches Mn–O"}, {"frequency_cm-1": 464, "symmetry": "E", "allowed_in": "Raman and infrared", "gruneisen_parameter": 1.3, "slope_cm-1_per_GPa": 4.2, "kinetic_energy_and_motion": "O 78%, Mn 21%; stretches Mn–O"}, {"frequency_cm-1": 478, "symmetry": "A", "allowed_in": "Raman and infrared", "gruneisen_parameter": 0.77, "slope_cm-1_per_GPa": 2.6, "kinetic_energy_and_motion": "O 86%; stretches Mn–O"}, {"frequency_cm-1": 495, "symmetry": "E", "allowed_in": "Raman and infrared", "gruneisen_parameter": 1.09, "slope_cm-1_per_GPa": 3.8, "kinetic_energy_and_motion": "O 91%"}, {"frequency_cm-1": 512, "symmetry": "A", "allowed_in": "Raman and infrared", "gruneisen_parameter": 0.61, "slope_cm-1_per_GPa": 2.2, "kinetic_energy_and_motion": "O 82%"}, {"frequency_cm-1": 543, "symmetry": "A", "allowed_in": "Raman and infrared", "gruneisen_parameter": 0.76, "slope_cm-1_per_GPa": 2.9, "kinetic_energy_and_motion": "O 92%; stretches Mn–O"}, {"frequency_cm-1": 598, "symmetry": "E", "allowed_in": "Raman and infrared", "gruneisen_parameter": 1.09, "slope_cm-1_per_GPa": 4.6, "kinetic_energy_and_motion": "O 96%; stretches Mn–O"}, {"frequency_cm-1": 607, "symmetry": "A", "allowed_in": "Raman and infrared", "gruneisen_parameter": 0.71, "slope_cm-1_per_GPa": 3.0, "kinetic_energy_and_motion": "O 100%"}], "bulk_modulus_GPa": 142, "percent_change_of_axes_for_1_percent_of_volume": {"a": 0.22, "c": 0.56}}, "ground_state": {"method": "r²SCAN+U", "program": "dft", "energy_above_hull_meV_per_atom": 58, "magnetic_order": "ferromagnetic"}, "notes_on_the_results": {"notes": ["A separate calculation of its harmonic spectrum, by frozen waves, found no imaginary mode at its own wavevectors."]}, "run_times": {"this_property": ["r²SCAN+U relaxation in a fixed cell, 5 runs (10 atoms, 7×7×7 k-mesh, spin-polarised): from 19 s (2 steps) to 35 s (6 steps) on 16 vCPUs (AMD EPYC), summing to 2.1 min.", "r²SCAN+U finite-difference Γ-point phonons with their ground state, 3 runs (10 atoms, 6×6×6 k-mesh, spin-polarised): 2.9 to 5.6 min each on 16 vCPUs (Intel Xeon), summing to 12 min.", "Together these used 3.8 vCPU-hours."]}}